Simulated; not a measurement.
{"formula": "Bi2(SO4)3", "space_group": "R-3", "property": "refractive index and optical absorption", "method": {"name": "r²SCAN by independent particles, moved to HSE06's gap, without excitons, local fields, phonons or spin–orbit coupling", "program": "dft", "known_error": "In our tests on 54 crystals with direct gaps over 1.2 eV, it missed the refractive index measured below the gap by 3% on average, while Abbe numbers were about a quarter too high, and absorption near the edge was often only half the measured."}, "notes": ["If p, d or f levels of Bi form a band edge, spin–orbit coupling mixes them, which can brighten a weak or forbidden transition, though not one that parity forbids.", "The onsets share the error of HSE06's gap. In our tests on 56 compounds of Tl, Pb or Bi, HSE06 without spin–orbit coupling missed the measured gap by 0.5 eV on average, and was usually too wide.", "Coordinates of k are in the reciprocal axes of the conventional cell.", "The remaining notes are on the crystal's structure and ground state.", "With spin–orbit coupling a gap in r²SCAN is usually too narrow, so it needn't be nearer the real one than the gap without."], "caution": "Some of these results are doubtful; see the notes after them.", "values": {"refractive_index_at_long_wavelengths": 1.69, "electronic_permittivity": 2.87, "refractive_index_at_589_nm": 1.72, "refractive_index_at_589_nm_by_polarisation": {"across c": 1.72, "along c": 1.71}, "birefringence_at_long_wavelengths": 0.014, "birefringence_at_589_nm": 0.015, "abbe_number": 38, "onset_of_direct_absorption_at_1_per_μm_eV": 5.98, "onset_above_band_gap_eV": 0.0, "onset_of_direct_absorption_at_10_per_μm_eV": 6.0, "direct_absorption_at_589_nm_per_μm": 0, "efficiency_of_an_ideal_solar_cell_0.5_μm_thick_by_direct_absorption_percent": 0.0}, "structure": {"cell": {"a": 9.114, "c": 24.011}, "sites": [["Bi", "6c", 0, 0, 0.1417], ["Bi", "6c", 0, 0, 0.3501], ["S", "18f", 0.0068, 0.2849, 0.7489], ["O", "18f", 0.006, 0.787, 0.1949], ["O", "18f", 0.0263, 0.2213, 0.0848], ["O", "18f", 0.0662, 0.4971, 0.0619], ["O", "18f", 0.091, 0.2215, 0.7105]], "relaxed_in": "r²SCAN", "starting_structure": "a calculated one from the Alexandria database"}, "ground_state": {"method": "r²SCAN", "program": "dft", "energy_above_hull_meV_per_atom": 25, "magnetic_order": "none"}, "notes_on_the_results": {"notes": ["Every transition is moved up by 0.92 eV, which makes the least direct gap 5.98 eV, as in HSE06. That is also its band gap.", "The transition across r²SCAN's least direct gap, at a point near k = (0, 0, 1), is weak: its Kane energy 2|p|²/m is 0.27 eV, as a mean over polarisations (0.00 across c and 0.80 along c). The first transition at that point whose mean Kane energy is 1 eV or more lies 0.32 eV higher. But absorption is strong just above that gap, so the transition across the least direct gap doesn't describe the edge.", "The polarisations' onsets lie close together: their spread, from where one reaches 1 per μm to where all do, is 0.01 eV.", "Up to 13 eV, the mean ε₂, smoothed, has peaks of 3.9 at 7.0 eV, 3.7 at 8.6 eV and 2.4 at 11.6 eV.", "Spin–orbit coupling, which is left out, narrows the least direct gap by 1.32 eV, and may move the onsets by as much.", "The remaining notes are on the crystal's structure and ground state.", "The crystal lies 25 meV per atom above another structure of this formula, one from the Materials Project in space group C2/c.", "Without spin–orbit coupling, a wide gap in r²SCAN of an oxide of Bi is typically within about 10% of the measured edge of absorption."]}, "run_times": {"this_property": ["HSE06 single point with band energies (34 atoms, 2×2×2 k-mesh, bands at 1 k-point): 26 s on 16 vCPUs (AMD EPYC).", "r²SCAN single point with independent-particle optics, 2 runs (34 atoms, 3×3×3 k-mesh): 52 s (1 k-point for the optics, 70 empty bands) and 24 min (116 empty bands) on 4 vCPUs (AMD EPYC).", "Together these used 1.8 vCPU-hours."]}}